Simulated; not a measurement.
{"series": "Loss of X from Sn(NEt2)X3 as a radical, in the gas", "what_changes": "the ligand X", "about": "These values are gathered from the members' own records, and the series may have further members that aren't given here. A pair of members is compared in the methods that have both. The methods disagree on it if two put it in opposite orders, each by more than any stated margin, and it's otherwise too close to tell if one is within that margin. Signs are counted likewise. A percentage is null where the mean size is within the margin. Agreement between methods doesn't show that they're right.", "quantities": [{"quantity": "the reaction's enthalpy at 298 K, in kJ/mol", "methods_and_checks": ["Single points, in Gaussian bases, on PBE0-D3(BJ) structures, with shared vibrational and spin–orbit terms. CCSD(T) is in a triple-zeta basis, with MP2's correction to quadruple zeta. A member may never have been made. The check that follows covers only the members that are marked as within it. On 36 measured main-group bond enthalpies (nearly all to H, halogens or alkyls, and none of them to Ga or In), ωB97M-V is off by a mean of 10 kJ/mol (3.1%), and passes the marks that were set beforehand."], "members": [{"member": "SnH3(NEt2) (X = H)", "note": "It's within the check.", "ωB97M-V": 299.1, "PBE0-D3(BJ)": 281.8, "r²SCAN-D4": 277.1, "ωB97M(2)": 300.8, "CCSD(T)": 301.0}, {"member": "SnMe3(NEt2) (X = Me)", "note": "It's within the check.", "ωB97M-V": 283.1, "PBE0-D3(BJ)": 268.3, "r²SCAN-D4": 244.9, "ωB97M(2)": 285.3, "CCSD(T)": 281.0}, {"member": "SnCl3(NEt2) (X = Cl)", "note": "It's within the check.", "ωB97M-V": 329.5, "PBE0-D3(BJ)": 318.9, "r²SCAN-D4": 312.4, "ωB97M(2)": 335.2, "CCSD(T)": 324.2}], "agreement": {"margin": 4.0, "all methods": {"on_each_member's_sign": {"agree": 3, "disagree": 0}, "on_each_pair's_order": {"agree": 3, "disagree": 0}}, "PBE0-D3(BJ) against ωB97M-V": {"on_each_member's_sign": {"agree": 3, "disagree": 0}, "on_each_pair's_order": {"agree": 3, "disagree": 0}, "mean_difference": -14.2, "mean_absolute_difference_as_percent_of_the_mean_size": 4.7, "mean_absolute_difference_in_changes_between_members_as_percent_of_their_mean_size": 14.4}, "r²SCAN-D4 against ωB97M-V": {"on_each_member's_sign": {"agree": 3, "disagree": 0}, "on_each_pair's_order": {"agree": 3, "disagree": 0}, "mean_difference": -25.8, "mean_absolute_difference_as_percent_of_the_mean_size": 8.5, "mean_absolute_difference_in_changes_between_members_as_percent_of_their_mean_size": 45.5}, "ωB97M(2) against ωB97M-V": {"on_each_member's_sign": {"agree": 3, "disagree": 0}, "on_each_pair's_order": {"agree": 3, "disagree": 0}, "mean_difference": 3.2, "mean_absolute_difference_as_percent_of_the_mean_size": 1.1, "mean_absolute_difference_in_changes_between_members_as_percent_of_their_mean_size": 8.6}, "CCSD(T) against ωB97M-V": {"on_each_member's_sign": {"agree": 3, "disagree": 0}, "on_each_pair's_order": {"agree": 3, "disagree": 0}, "mean_difference": -1.83, "mean_absolute_difference_as_percent_of_the_mean_size": 1.0, "mean_absolute_difference_in_changes_between_members_as_percent_of_their_mean_size": 15.5}}}, {"quantity": "the length of the bond that breaks, in Å", "methods_and_checks": ["Relaxed in PBE0-D3(BJ), in the DFT code. On 33 measured gas-phase bond lengths, PBE0-D3(BJ) is off by a mean of 0.009 Å (0.5%), and passes the marks that were set beforehand."], "members": [{"member": "SnH3(NEt2) (X = H)", "PBE0-D3(BJ)": 1.719}, {"member": "SnMe3(NEt2) (X = Me)", "PBE0-D3(BJ)": 2.151}, {"member": "SnCl3(NEt2) (X = Cl)", "PBE0-D3(BJ)": 2.321}]}]}